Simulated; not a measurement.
{"formula": "Pd15InSn4", "space_group": "P4/mmm", "property": "Mössbauer parameters", "of": {"nucleus": "119Sn"}, "method": {"name": "r²SCAN", "program": "dft", "known_error": "In our tests its isomer shifts missed 27 measured ones by 0.12 mm/s on average, and its splittings were typically a quarter off, and too large for tin(II)."}, "notes": ["The parameters are for atoms at rest. Velocities are for the γ ray of 23.87 keV. The splitting has the sign of eQVzz, for the excited level's tabulated quadrupole moment Q of −132 mb (Stone, IAEA, INDC(NDS)-0833, 2021). A site's number counts its element's sites in the structure's order.", "The isomer shift is against CaSnO₃ or SnO₂, from the density at the nucleus by a straight line that is fitted to the measured shifts of 27 sites. How well it ranks similar crystals hasn't been tested.", "Spin–orbit coupling is left out, which can move the gradients at and beside In and Sn. In our tests it moved some heavy elements' by next to nothing, and Bi's in Bi₂Se₃ by over half."], "caution": "Some of these results are doubtful; see the notes after them.", "values": {"sites": {"Sn1": {"isomer_shift_mm_per_s": 1.69, "quadrupole_splitting_mm_per_s": 0.02}, "Sn2": {"isomer_shift_mm_per_s": 1.69, "quadrupole_splitting_mm_per_s": 0.01, "Vzz_1e21_V_per_m2": -0.082, "asymmetry": 0, "Vzz_axis": "along c"}}, "mean_isomer_shift_mm_per_s": 1.69}, "structure": {"cell": {"a": 4.002, "c": 20}, "sites": [["Pd", "1a", 0, 0, 0], ["Pd", "2e", 0, 0.5, 0.5], ["Pd", "2g", 0, 0, 0.201], ["Pd", "2g", 0, 0, 0.4002], ["Pd", "4i", 0, 0.5, 0.1007], ["Pd", "4i", 0, 0.5, 0.3002], ["In", "1c", 0.5, 0.5, 0], ["Sn", "2h", 0.5, 0.5, 0.1988], ["Sn", "2h", 0.5, 0.5, 0.3997]], "relaxed_in": "r²SCAN", "starting_structure": "a calculated one from the Alexandria database"}, "ground_state": {"method": "r²SCAN", "program": "dft", "energy_above_hull_meV_per_atom": 8, "magnetic_order": "none"}, "notes_on_the_results": {"notes": ["At Sn1, a coarser mesh of k-points changes the quadrupole splitting by 0.01 mm/s.", "So its gradient, in 10²¹ V/m², isn't given as a value: Vzz = −0.198 along c and η = 0.", "By Löwdin's projections, Sn1's valence shell holds 1.42 s and 2.46 p electrons, of which the p orbital along the axis of Vzz holds 0.82 electrons, and the two across it 0.82 each on average; Sn2's valence shell holds 1.42 s and 2.47 p electrons, of which the p orbital along the axis of Vzz holds 0.82 electrons, and the two across it 0.82 each on average. These counts move charge from anions to cations, so they compare only between sites with like neighbours, and to about 0.03 electron. In our tests an imbalance of under 0.2 electron followed the gradient poorly. In a few test crystals an s electron was worth about +3.6 mm/s of shift, and a p electron −0.4."]}, "run_times": {"this_property": ["r²SCAN single point with electric field gradients, 2 runs (20 atoms): 26 s (288 k-points) and 46 s (576 k-points) on 16 vCPUs (Intel Xeon).", "r²SCAN single point (20 atoms, 676 k-points): 66 s on 16 vCPUs (Intel Xeon).", "Together these used 37 vCPU-minutes."]}}